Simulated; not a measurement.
{"formula": "CsPOS2", "space_group": "Immm", "property": "Bader charges", "method": {"name": "r²SCAN+rVV10, with Bader's analysis of the density", "program": "our DFT code", "known_error": "In our tests on over 100 crystals, our DFT code's and VASP's mean charges of an element differed by 0.01 e in the median, and by about 0.3 e at most, in perchlorates, where our DFT code's match a calculation with all the electrons."}, "notes": ["A Bader charge is not an oxidation state: in a salt it's usually smaller, and in an alloy it also counts how the atoms share the space.", "Our own script averages the atoms' charges, and gives any maximum of the density on a bond between two like atoms of a non-metal or metalloid to those atoms.", "The remaining notes are on the crystal's structure and ground state.", "The gap in r²SCAN+rVV10 is typically 20 to 30% too narrow, by our tests."], "structure": {"cell": {"a": 6.91, "b": 9.009, "c": 9.172}, "sites": [["Cs", "4i", 0, 0, 0.2522], ["P", "4g", 0, 0.3643, 0], ["O", "4j", 0.5, 0, 0.3765], ["S", "8n", 0.2434, 0.2539, 0]], "relaxed_in": "r²SCAN+rVV10", "starting_structure": "a calculated one, made by putting other elements into a structure from the Materials Project or the Crystallography Open Database and relaxing it with the learned potential PET-OMat"}, "values": {"mean_charges_e": {"Cs": 0.85, "P": 2.79, "O": -1.55, "S": -1.05}, "mean_basin_volumes_Å3": {"Cs": 37.9, "P": 7.0, "O": 17.1, "S": 36.2}}, "ground_state": {"method": "r²SCAN+rVV10", "program": "our DFT code", "energy_above_hull_meV_per_atom": 42, "magnetic_order": "none"}, "notes_on_the_results": {"notes": ["The basins leave out 6% of the cell, where the density is under 0.001 electrons per bohr³."]}, "run_times": {"this_property": ["Our DFT code, r²SCAN+rVV10 single point with Bader charges (10 atoms, 144 k-points): 29 s on 4 vCPUs (Intel Xeon)."]}}